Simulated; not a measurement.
{"material": "Fm-3m PtIn₂(111) on P-6m2 WC(10-11)", "family": "joints between two conductors", "design": {"substrate": "WC", "film": "PtIn2", "fit": 1}, "method": "One abrupt interface between two stoichiometric slabs in vacuum, at 0 K, with the film strained to the substrate. Indices are on the axes of each space group's standard setting. Each crystal was relaxed beforehand in r²SCAN+rVV10 in VASP. The learned potential PET-MAD ranked its faces and endings, and with D3 chose the arrangement, and but for magnetic metals and some other magnets set the film's thinning and inner displacements and each slab's far face, which DFT holds as they are. r²SCAN+rVV10 in our DFT code (PAW, 480 eV, dipole correction) relaxed up to 6 Å on each side of the interface, and the same atoms of each slab alone, for up to three pairs of endings. The values are those of the pair with the highest work of separation less the cost of its two cuts, which is the potential's less what the bare slabs gain in DFT.", "check_against_measurements": {"summary": "The works were compared with published values for 30 pairs. The 6 pairs of solid elements, whose values rest on estimated surface energies, were 0.27 J/m² off (root mean square), but the 24 of a metal on a carbide, nitride or boride, mostly measured as liquid drops and then raised by 28% (the median by which the solid metals' calculated surface energies exceed their liquids' measured surface tensions), were 1.3 J/m² too high on average, and their differences hardly beat predicting none (1.15 against 1.26 J/m²). The work functions of 41 faces, nearly all of elements, were 0.31 eV off, and 0.11 eV too low on average. Works between other compounds, and the distance, are unchecked. About a fifth of the library was added after this comparison: most of its magnets, ordered alloys and semimetals, every crystal of over 24 atoms, and those with Pr, Nd or a noble gas.", "properties": {"work of separation": {"bar": "missed, with an error in a change of 1.18 J/m², against a bar of 0.45 and 1.44 for predicting no change", "least_change_taken_as_resolved": "1.45 J/m²"}, "contact potential": {"bar": "missed, with an error in a change of 0.41 eV, against a bar of 0.30 and 0.82 for predicting no change", "least_change_taken_as_resolved": "0.45 eV"}}}, "warnings": ["Nothing tests how far the two crystals would react in time, or whether this interface could be grown. Other faces, endings or oxygen contents can give very different values."], "substrate": {"formula": "WC", "space_group": "P-6m2", "lattice_lengths_A": [2.905, 2.905, 2.833], "face": "(10-11)", "cells_in_the_ending": 1, "outer_planes_before_relaxing": "W, C at 0.3 Å, W at 1.9 Å, C at 2.2 Å", "on_the_relaxed_bare_face": "each element's outermost atom lies at a depth of 0.0 Å for W and 0.2 Å for C", "bare_work_function_eV": 4.25}, "film": {"formula": "PtIn2", "space_group": "Fm-3m", "lattice_lengths_A": [6.387, 6.387, 6.387], "face": "(111)", "cells_in_the_ending": 1, "outer_planes_before_relaxing": "In, Pt at 0.9 Å, In at 1.8 Å", "on_the_relaxed_bare_face": "each element's outermost atom lies at a depth of 0.0 Å for In and 1.1 Å for Pt", "note": "The lattice lengths are the unstrained crystal's, and the bare levels the strained film's.", "bare_work_function_eV": 4.15}, "fit": "4 cells of PtIn₂(111) on 6 of WC(10-11), with [1-21] along [10-1-2], in 66.0 Å² and 132 atoms; the film is strained by −3.1% and −3.5% in the plane and +4.5% along its normal", "values": {"work_of_separation_J_per_m2": 2.84, "shortest_distance_across_A": 2.37, "contact_potential_eV": -0.1}, "standard_errors": {}, "definitions": {"work_of_separation_J_per_m2": "The energy to part the interface into two relaxed slabs, with the film still strained.", "shortest_distance_across_A": "The shortest distance between an atom of the substrate and one of the film.", "contact_potential_eV": "The film's work function less the substrate's, on the bare faces that join."}, "search": ["the learned potential PET-MAD, with D3's dispersion, relaxed 32 placings, and has a work of separation of 2.77 J/m² for this one", "WC ends, before relaxing and in one cell of its face, in W, C at 0.3 Å, W at 1.9 Å, C at 2.2 Å", "PtIn₂ ends, before relaxing and in one cell of its face, in In, Pt at 0.9 Å, In at 1.8 Å"], "other_endings": [], "bonding": "shortest distance across 2.37 Å (In–C, the film's atom first); contacts within 1.17 times their covalent radii and 0.7 Å of both atoms' shortest: In–C 4.5 per nm² at 2.37–2.50 Å, In–W 13.6 per nm² at 2.74–3.16 Å, Pt–W 7.6 per nm² at 2.92–3.06 Å", "structure": {"cell_A": [[0.0, 7.577, 0.0], [-8.715, 0.0, 0.0], [0.0, 0.0, 40.32]], "symbols": "C W C W C W C W C W C W C W C W C W C W C W C W C W C W C W C W C W C W C W C W C W C W C W C W C W C W C W C W C W C W C W C W C W C W C W C W C W C W C W C W C W C W In Pt In In Pt In In Pt In In Pt In In Pt In In Pt In In Pt In In Pt In In Pt In In Pt In In Pt In In Pt In In Pt In In Pt In In Pt In In Pt In", "substrate_atoms": 84, "positions_from_the_learned_potential_A": [[-4.36, 6.73, 6.69], [-5.81, 5.19, 6.98], [-4.36, 4.65, 8.53], [-4.36, 6.81, 8.83], [-5.81, 6.3, 10.43], [-4.36, 4.69, 10.73], [-5.81, 4.18, 12.31], [-5.81, 6.35, 12.63], [-4.36, 5.84, 14.2], [-5.81, 4.22, 14.51], [-5.81, 7.5, 16.1], [-4.36, 5.88, 16.41], [-5.81, 5.33, 17.96], [-7.24, 3.72, 18.28], [-2.91, 2.94, 6.69], [-4.36, 1.4, 6.98], [-2.91, 0.86, 8.53], [-2.91, 3.02, 8.83], [-4.36, 2.51, 10.43], [-2.9, 0.9, 10.73], [-4.36, 0.39, 12.31], [-4.36, 2.57, 12.63], [-2.91, 2.06, 14.2], [-4.36, 0.44, 14.51], [-4.36, 3.72, 16.09], [-2.91, 2.11, 16.41], [-4.36, 1.55, 17.97], [-5.81, 7.46, 18.32], [-1.46, 6.73, 6.69], [-2.9, 5.19, 6.98], [-1.45, 4.65, 8.53], [-1.45, 6.81, 8.83], [-2.91, 6.3, 10.43], [-1.45, 4.69, 10.73], [-2.9, 4.18, 12.31], [-2.9, 6.35, 12.63], [-1.45, 5.85, 14.2], [-2.91, 4.23, 14.51], [-2.9, 7.52, 16.08], [-1.45, 5.91, 16.4], [-2.91, 5.39, 17.93], [-4.37, 3.73, 18.27], [-0.0, 2.94, 6.69], [-1.45, 1.4, 6.98], [-0.0, 0.86, 8.53], [-0.0, 3.02, 8.83], [-1.45, 2.51, 10.43], [-8.71, 0.9, 10.73], [-1.45, 0.39, 12.31], [-1.45, 2.57, 12.63], [-8.71, 2.06, 14.2], [-1.45, 0.44, 14.51], [-1.45, 3.73, 16.1], [-8.71, 2.11, 16.41], [-1.45, 1.64, 17.92], [-2.87, 7.58, 18.22], [-7.26, 6.73, 6.69], [-8.71, 5.19, 6.98], [-7.26, 4.65, 8.53], [-7.26, 6.81, 8.83], [-0.0, 6.3, 10.43], [-7.26, 4.69, 10.73], [-0.0, 4.18, 12.31], [0.0, 6.35, 12.63], [-7.26, 5.84, 14.2], [-8.71, 4.23, 14.51], [-0.0, 7.51, 16.08], [-7.26, 5.88, 16.42], [-8.71, 5.39, 17.94], [-1.45, 3.83, 18.25], [-5.81, 2.94, 6.69], [-7.26, 1.4, 6.98], [-5.81, 0.86, 8.53], [-5.81, 3.02, 8.83], [-7.26, 2.51, 10.43], [-5.81, 0.9, 10.73], [-7.26, 0.39, 12.31], [-7.26, 2.57, 12.63], [-5.81, 2.05, 14.21], [-7.26, 0.44, 14.51], [-7.26, 3.71, 16.09], [-5.81, 2.07, 16.42], [-7.26, 1.55, 17.97], [-0.03, 7.57, 18.22], [-3.59, 0.87, 33.63], [-3.59, 3.4, 32.67], [-5.77, 2.13, 31.61], [-3.59, 3.4, 29.84], [-5.78, 2.13, 28.82], [-3.6, 0.87, 27.79], [-5.78, 2.14, 25.99], [-3.58, 0.87, 24.99], [-3.58, 3.4, 23.9], [-3.55, 0.91, 22.2], [-3.55, 3.43, 21.04], [-5.77, 2.15, 20.24], [-7.95, 0.87, 33.63], [-7.95, 3.4, 32.67], [-1.41, 2.13, 31.61], [-7.95, 3.4, 29.84], [-1.42, 2.13, 28.82], [-7.95, 0.87, 27.79], [-1.42, 2.14, 25.99], [-7.97, 0.87, 24.99], [-7.97, 3.4, 23.91], [-8.01, 0.91, 22.2], [-8.0, 3.44, 21.04], [-1.41, 2.0, 20.31], [-5.77, 4.66, 33.63], [-5.77, 7.18, 32.67], [-7.95, 5.92, 31.61], [-5.77, 7.19, 29.84], [-7.95, 5.92, 28.82], [-5.78, 4.65, 27.79], [-7.95, 5.92, 25.99], [-5.78, 4.64, 24.98], [-5.77, 7.19, 23.99], [-5.78, 4.65, 22.2], [-5.78, 7.29, 21.26], [-7.83, 5.94, 20.25], [-1.41, 4.66, 33.63], [-1.41, 7.18, 32.67], [-3.59, 5.92, 31.61], [-1.41, 7.19, 29.84], [-3.6, 5.92, 28.82], [-1.42, 4.65, 27.79], [-3.6, 5.92, 25.99], [-1.42, 4.66, 25.0], [-1.42, 7.16, 23.89], [-1.42, 4.68, 22.18], [-1.42, 7.1, 21.0], [-3.73, 5.92, 20.25]], "relaxed_positions_A": [[-4.36, 6.73, 6.69], [-5.81, 5.19, 6.98], [-4.36, 4.65, 8.53], [-4.36, 6.81, 8.83], [-5.81, 6.3, 10.43], [-4.36, 4.69, 10.73], [-5.81, 4.18, 12.31], [-5.81, 6.35, 12.63], [-4.36, 5.85, 14.2], [-5.81, 4.23, 14.5], [-5.81, 7.51, 16.09], [-4.36, 5.9, 16.39], [-5.81, 5.34, 17.94], [-7.24, 3.76, 18.23], [-2.91, 2.94, 6.69], [-4.36, 1.4, 6.98], [-2.91, 0.86, 8.53], [-2.91, 3.02, 8.83], [-4.36, 2.51, 10.43], [-2.9, 0.9, 10.73], [-4.36, 0.39, 12.31], [-4.36, 2.57, 12.63], [-2.9, 2.06, 14.2], [-4.36, 0.45, 14.5], [-4.36, 3.73, 16.08], [-2.91, 2.13, 16.4], [-4.37, 1.58, 17.95], [-5.81, 7.52, 18.26], [-1.46, 6.73, 6.69], [-2.9, 5.19, 6.98], [-1.45, 4.65, 8.53], [-1.45, 6.81, 8.83], [-2.91, 6.3, 10.43], [-1.45, 4.69, 10.73], [-2.9, 4.18, 12.31], [-2.9, 6.35, 12.63], [-1.45, 5.85, 14.2], [-2.91, 4.24, 14.5], [-2.9, 7.53, 16.09], [-1.45, 5.92, 16.39], [-2.93, 5.42, 17.92], [-4.38, 3.76, 18.23], [-0.0, 2.94, 6.69], [-1.45, 1.4, 6.98], [-0.0, 0.86, 8.53], [-0.0, 3.02, 8.83], [-1.45, 2.51, 10.43], [-8.71, 0.9, 10.73], [-1.45, 0.39, 12.31], [-1.45, 2.57, 12.63], [-8.71, 2.06, 14.2], [-1.45, 0.45, 14.5], [-1.45, 3.75, 16.1], [-8.71, 2.13, 16.4], [-1.45, 1.68, 17.93], [-2.9, 7.61, 18.2], [-7.26, 6.73, 6.69], [-8.71, 5.19, 6.98], [-7.26, 4.65, 8.53], [-7.26, 6.81, 8.83], [-0.0, 6.3, 10.43], [-7.26, 4.69, 10.73], [0.0, 4.18, 12.31], [0.0, 6.35, 12.63], [-7.26, 5.85, 14.2], [-8.71, 4.24, 14.5], [-0.01, 7.53, 16.09], [-7.26, 5.89, 16.39], [-8.69, 5.42, 17.92], [-1.45, 3.87, 18.22], [-5.81, 2.94, 6.69], [-7.26, 1.4, 6.98], [-5.81, 0.86, 8.53], [-5.81, 3.02, 8.83], [-7.26, 2.51, 10.43], [-5.81, 0.9, 10.73], [-7.26, 0.39, 12.31], [-7.26, 2.57, 12.63], [-5.81, 2.05, 14.2], [-7.26, 0.45, 14.5], [-7.26, 3.73, 16.08], [-5.81, 2.09, 16.4], [-7.25, 1.57, 17.95], [-0.01, 7.61, 18.2], [-3.59, 0.89, 33.57], [-3.6, 3.41, 32.62], [-5.78, 2.15, 31.55], [-3.6, 3.41, 29.78], [-5.78, 2.15, 28.76], [-3.6, 0.88, 27.73], [-5.78, 2.15, 25.94], [-3.59, 0.89, 24.93], [-3.59, 3.4, 23.87], [-3.52, 0.94, 22.14], [-3.55, 3.47, 21.01], [-5.79, 2.2, 20.18], [-7.95, 0.89, 33.57], [-7.95, 3.41, 32.62], [-1.42, 2.15, 31.55], [-7.95, 3.41, 29.78], [-1.42, 2.15, 28.76], [-7.96, 0.88, 27.73], [-1.42, 2.15, 25.94], [-7.97, 0.88, 24.93], [-7.97, 3.41, 23.87], [-8.04, 0.94, 22.14], [-8.01, 3.48, 21.03], [-1.41, 2.06, 20.27], [-5.77, 4.68, 33.57], [-5.77, 7.2, 32.62], [-7.95, 5.93, 31.55], [-5.78, 7.2, 29.78], [-7.96, 5.94, 28.76], [-5.78, 4.67, 27.73], [-7.96, 5.94, 25.94], [-5.78, 4.65, 24.93], [-5.78, 7.19, 23.96], [-5.78, 4.71, 22.14], [-5.78, 7.37, 21.25], [-7.77, 5.95, 20.18], [-1.42, 4.68, 33.57], [-1.42, 7.2, 32.62], [-3.6, 5.93, 31.55], [-1.42, 7.2, 29.78], [-3.6, 5.94, 28.76], [-1.42, 4.67, 27.73], [-3.6, 5.94, 25.94], [-1.42, 4.67, 24.94], [-1.42, 7.17, 23.86], [-1.43, 4.75, 22.13], [-1.43, 7.11, 20.83], [-3.79, 5.94, 20.19]], "largest_force_eV_per_A": 0.079}, "run_times": ["structure search with the learned potential PET-MAD and D3 (132 atoms): 159 s on 16 vCPUs (AMD EPYC).", "r²SCAN+rVV10 relaxation of a slab in our DFT code, 3 runs (48 to 132 atoms): 97 to 269 s each on 16 vCPUs (Intel Xeon).", "r²SCAN+rVV10 single point of a slab in our DFT code, 3 runs (48 to 132 atoms): 44 to 427 s each on 16 vCPUs (Intel Xeon)."]}